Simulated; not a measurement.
{"formula": "Rb3TbSb2Te6", "space_group": "C2/m", "property": "effective masses", "method": {"name": "r²SCAN+rVV10 without spin–orbit coupling or phonons, as the bare bands' conductivity masses, averaged over each edge's carriers at 300 K", "program": "Our DFT code and BoltzTraP2 26.3.1", "known_error": "We have no test with 4f electrons in the core, and in our tests against HSE06 with spin–orbit coupling, r²SCAN's mean masses were 8% off for the electrons of 12 semiconductors and 13% off for the holes of nine, which were mostly too light."}, "notes": ["A carrier's mass is the harmonic mean over directions.", "The distance to the next band is the least at one k-point, among the states within 0.1 eV of the edge.", "Spin–orbit coupling on its heavy atoms can change the masses markedly.", "Real 4f levels, which are left out, can lie within the gap, and then take the place of a band edge.", "Coordinates of k are in the reciprocal axes of the conventional cell.", "The remaining notes are on the crystal's structure and ground state.", "Tb is calculated as trivalent, with its 4f electrons held in the core, so their moment and levels are left out. Its PAW file is pslibrary's, regenerated with an added f projector that was set by agreement with VASP.", "The ground state leaves out spin–orbit coupling, which may narrow its gap.", "The gap in r²SCAN+rVV10 is typically 20 to 30% too narrow, by our tests."], "structure": {"cell": {"a": 7.794, "b": 13.5, "c": 8.823, "beta": 107.13}, "sites": [["Rb", "2a", 0, 0, 0], ["Rb", "4g", 0, 0.3334, 0], ["Tb", "2d", 0, 0.5, 0.5], ["Sb", "4h", 0, 0.1667, 0.5], ["Te", "4i", 0.2317, 0, 0.6998], ["Te", "8j", 0.2341, 0.3325, 0.6999]], "relaxed_in": "r²SCAN+rVV10", "starting_structure": "a calculated one from the Alexandria database"}, "values": {"electron_mass_mₑ": 0.48, "electron_masses_by_direction_mₑ": {"along a": 0.32, "along b": 0.34, "normal to the ab plane": 5.0}, "electron_density_of_states_mass_mₑ": 0.79, "effective_density_of_conduction_states_at_300_K_per_cm3": 1.8e+19, "conduction_bottom_at": "zone-boundary point k = (0, 0, 0.5)", "distance_to_the_next_conduction_band_eV": 0.34, "hole_mass_mₑ": 0.66, "hole_masses_by_direction_mₑ": {"along a": 0.43, "along b": 0.45, "normal to the ab plane": 42}, "hole_density_of_states_mass_mₑ": 3.8, "effective_density_of_valence_states_at_300_K_per_cm3": 1.9e+20, "valence_top_at": "zone-boundary point k = (0, 1, 0.5)", "distance_to_the_next_valence_band_eV": 0.2}, "ground_state": {"method": "r²SCAN+rVV10", "program": "our DFT code", "energy_above_hull_meV_per_atom": 1, "magnetic_order_without_4f_moments": "none"}, "run_times": {"this_property": ["Our DFT code, r²SCAN+rVV10 single point with band energies, 6 runs (12 atoms, 3×3×3 k-mesh): from 11 s (bands at 42 k-points) to 33 s (bands at 320 k-points) on 16 vCPUs, summing to 2.4 min.", "BoltzTraP2, band interpolation and Boltzmann transport (12 atoms, 5 bands, 804 irreducible k-points): 29 s on 4 vCPUs (AMD EPYC).", "Together these used 40 vCPU-minutes."]}}